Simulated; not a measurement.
{"formula": "C8HCsN4O2", "space_group": "P-1", "property": "spin–orbit splittings at the band edges", "method": {"name": "r²SCAN with spin–orbit coupling", "program": "dft", "known_error": "In our tests on 11 semiconductors with no atom heavier than tellurium, r²SCAN's split-off energies were typically 5% under the measured ones (in Carrier and Wei, arXiv:cond-mat/0403409), while its gaps are usually too narrow, and its spin splittings have had only one test against measurement (Sakano et al., arXiv:1205.3005)."}, "notes": ["The bands, and so the gap, were made self-consistent with spin–orbit coupling, with no atom moved.", "The crystal has an inversion, which with time reversal keeps every level twofold, so no band's spins are split.", "Coordinates of k are in the reciprocal axes of the conventional cell.", "The remaining notes are on the crystal's structure and ground state.", "The gap in r²SCAN+rVV10 is typically 20 to 30% too narrow, by our tests."], "structure": {"cell": {"a": 5.764, "b": 9.14, "c": 9.447, "alpha": 111.22, "beta": 89.5, "gamma": 101.67}, "sites": [["Cs", "2i", 0.1181, 0.2827, 0.0066], ["C", "2i", 0.2065, 0.3638, 0.456], ["C", "2i", 0.2571, 0.9293, 0.5864], ["C", "2i", 0.2931, 0.7377, 0.3568], ["C", "2i", 0.3514, 0.4683, 0.719], ["C", "2i", 0.3652, 0.3637, 0.5685], ["C", "2i", 0.4191, 0.0887, 0.2519], ["C", "2i", 0.446, 0.8552, 0.6095], ["C", "2i", 0.4753, 0.7378, 0.4712], ["O", "2i", 0.1843, 0.0422, 0.678], ["O", "2i", 0.2601, 0.6543, 0.2225], ["N", "2i", 0.0792, 0.3617, 0.3605], ["N", "2i", 0.171, 0.8529, 0.435], ["N", "2i", 0.3044, 0.0368, 0.1374], ["N", "2i", 0.3302, 0.5544, 0.8413], ["H", "2i", 0.0409, 0.8867, 0.3871]], "relaxed_in": "r²SCAN+rVV10", "starting_structure": "a measured one from the Crystallography Open Database"}, "values": {"r²SCAN_gap_without_the_coupling_eV": 1.77, "r²SCAN_gap_with_the_coupling_eV": 1.77, "valence_top_at": "zone-boundary point k = (0, 0.5, −0.5)", "conduction_bottom_at": "Γ", "valence_spin_splitting_meV": 0, "valence_spin_splitting_coefficient_α_eV_Å": 0, "conduction_spin_splitting_meV": 0, "conduction_spin_splitting_coefficient_α_eV_Å": 0}, "ground_state": {"method": "r²SCAN+rVV10", "program": "dft", "energy_above_hull_meV_per_atom": 283, "magnetic_order": "none"}, "notes_on_the_results": {"notes": ["Without the coupling, neither edge is a threefold level that lies clear of the other bands, so no split-off energy is given."]}, "run_times": {"this_property": ["r²SCAN single point, 2 runs (32 atoms): 8 s (24 k-points) and 13 s (96 k-points) on 16 vCPUs (AMD EPYC).", "r²SCAN single point with band energies, 2 runs (32 atoms, 24 k-points): 17 s (bands at 44 k-points) and 20 s (bands at 117 k-points) on 16 vCPUs (AMD EPYC).", "r²SCAN+SOC single point with band energies (32 atoms, 24 k-points, with a search for the band edges over many further k-points): 18 s on 16 vCPUs (AMD EPYC).", "Together these used 20 vCPU-minutes."]}}